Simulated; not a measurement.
{"material": "amorphous SiO₂/largely crystalline HfO₂ with an oxide layer of 75% Al and 25% Zr", "family": "dipole layers between amorphous silica and largely crystalline hafnia", "design": {"dopant": "Al", "codopant": "Zr", "share": 25}, "added_cations_1e14_per_cm2": {"Al": 5.44, "Zr": 1.81}, "method": "Learned potentials made this structure. NEP89 quenched the two films, and PET-MAD relaxed them, and then, with every mass set to 25 u, melted the middle of the stack at 5000 K, held it at 3200 K for 4.5 ps, cooled it to 1400 K in 9 ps and then to 100 K, and relaxed it. r²SCAN at 500 eV (PAW, Γ point, dipole correction) then relaxed it for up to 12 steps, towards 0.12 eV/Å. Atoms tagged 0 stayed where the potentials put them, and those tagged 2 moved as one body. The undoped stacks' and crystalline oxides' values were calculated beforehand in the DFT code, with the same PAW files. A threshold shift is the vacuum step of a blank, which is the same stack with a layer of HfO₂, less this stack's.", "check_against_measurements": "This method missed its check: for six elements, differences between mean shifts were 0.32 V off, where 0.25 was allowed and predicting no change gives 0.44. That supports a large change's direction, and not its size. The other quantities are unchecked. Measured with Al alone, in other stacks: +40 mV for each 10¹⁴/cm² (Suarez-Segovia et al., IEEE Electron Device Letters), and +0.12 V for 0.56 nm of its oxide (Zheng et al., IEEE Transactions on Electron Devices, 2022). No measured shift was compared for Zr.", "limits": "There is no silicon channel, gate metal or fixed charge, and the layer was put at the interface by hand. The potentials have no explicit long-range electrostatics. PET-MAD's energies favour large dipoles more than r²SCAN's do, so it probably exaggerates differences between layers. The slab's free faces can set its gap. The melt's height is fixed by an assumed volume for each oxide, which the added thickness mostly repeats.", "note": "This is one small glass. Its step scatters from glass to glass by 0.6 to 1.2 V, depending on the layer, so only the mean of many is a prediction. A state's shares are as the DFT code divides it among the atoms, and another division would give other shares.", "zero_of_the_shifts": "The blank only adds HfO₂ to HfO₂, which should shift nothing, yet its vacuum step lies 0.26 ± 0.05 V from that of the stack with no layer, for an unknown cause. So the zero of these shifts is unsure by about that much, and those from the blank were mostly more negative than the measured ones.", "threshold_shift_of_all_cells_V": {"mean": 0.137, "standard_error": 0.077, "cells": 126, "mean_from_the_stack_with_no_layer": 0.397}, "r2SCAN": {"vacuum_step_hafnia_less_silica_eV": -2.952, "slab_gap_eV": 3.463, "highest_filled_state_shares": {"O": 0.96, "Si": 0.03, "Hf": 0.0, "Al": 0.01, "Zr": 0.0}, "lowest_empty_state_shares": {"O": 0.39, "Si": 0.0, "Hf": 0.6, "Al": 0.0, "Zr": 0.0}, "threshold_shift_V": 1.781, "largest_force_left_eV_per_angstrom": 0.116, "dopants": {"Al": {"effective_coordination_number": 4.21, "oxygen_bond_angstrom": 1.809, "share_of_its_oxygens_on_Si": 0.26, "share_of_its_oxygens_on_Hf": 0.7}, "Zr": {"effective_coordination_number": 3.99, "oxygen_bond_angstrom": 2.005, "share_of_its_oxygens_on_Si": 0.12, "share_of_its_oxygens_on_Hf": 0.75}}, "Si_O_Si_bridges": 44, "oxygens_on_one_Si": 8, "O_O_bonds": 0}, "structure_from_the_learned_potentials": {"cell_angstrom": [10.5, 10.5, 29.0], "elements": "O O O O O Si Si O O O O O O O Si O O Si O O O Si Si Si Si O O Si O O O Si O Si O O O O O O O Si O O O Si O Si O O Si Si O O Si O Si O O Si Si O O O Si O Si O O Si O Si Hf Hf Hf Hf Hf O O O O Hf O O Hf O Hf Hf Hf O O O O Hf O Hf O O O O O O O O O O O O O O O Hf Hf O Hf O Hf O O O Hf O Hf O O O O Hf O Hf O Hf Hf Hf O O O O O O O O O Hf O O O O O Al O Al O Al O O Zr Al O Al Zr O O Al O", "tags": "111011110011111000011110100010110000011011011000010000010010110001100001212121212122212122111222111222212211211212212212111122111111212212212211111111111111111111111", "positions_angstrom": [[2.705, 8.287, 13.039], [2.229, 7.533, 10.526], [2.387, 4.572, 10.122], [6.349, 4.383, 5.935], [6.84, 9.04, 9.34], [3.052, 7.222, 11.885], [2.364, 4.389, 11.73], [4.623, 7.231, 11.533], [3.03, 7.819, 6.287], [0.044, 4.913, 8.665], [0.164, 0.228, 10.19], [8.733, 3.985, 12.618], [7.4, 10.466, 11.483], [6.08, 5.092, 11.589], [1.532, 9.043, 13.839], [4.617, 9.996, 6.456], [5.6, 1.878, 5.941], [1.66, 4.864, 8.722], [2.139, 3.711, 7.689], [2.518, 5.825, 12.477], [7.186, 7.725, 11.586], [5.407, 3.964, 12.559], [2.465, 8.819, 9.575], [7.954, 4.515, 6.199], [6.067, 6.628, 11.081], [3.749, 8.804, 8.636], [10.024, 2.492, 7.621], [2.183, 3.877, 6.068], [6.139, 2.514, 10.366], [4.959, 3.397, 8.014], [0.896, 10.145, 12.858], [9.856, 3.288, 11.708], [3.728, 3.622, 5.638], [8.817, 10.15, 6.335], [9.662, 0.844, 5.604], [1.021, 2.878, 5.473], [1.15, 9.013, 8.634], [5.726, 4.756, 14.012], [6.317, 6.493, 9.478], [2.187, 6.271, 8.126], [0.824, 3.961, 12.045], [3.359, 0.946, 11.007], [5.723, 0.973, 8.414], [9.213, 8.729, 10.166], [2.757, 9.998, 10.599], [6.803, 7.678, 8.486], [1.872, 5.429, 5.66], [10.202, 9.527, 9.118], [5.679, 7.827, 7.317], [4.628, 0.711, 11.934], [5.149, 3.364, 6.387], [10.038, 2.383, 5.993], [9.385, 9.998, 7.836], [8.171, 4.303, 7.814], [5.798, 0.552, 6.832], [3.664, 1.861, 9.705], [9.48, 3.697, 8.563], [8.848, 3.365, 5.453], [9.977, 1.741, 12.185], [4.233, 8.568, 7.122], [7.686, 9.071, 10.743], [9.375, 3.275, 10.132], [7.244, 10.468, 6.452], [8.555, 5.945, 5.682], [9.135, 7.288, 6.402], [2.009, 1.612, 11.641], [5.136, 2.268, 9.16], [8.223, 7.359, 7.761], [0.26, 7.228, 6.58], [1.817, 6.752, 6.615], [8.934, 8.699, 5.6], [0.63, 0.729, 11.667], [0.935, 1.395, 23.111], [2.698, 6.417, 18.129], [3.529, 3.146, 22.026], [10.375, 8.509, 19.348], [8.778, 6.645, 22.003], [3.902, 3.092, 19.719], [2.413, 4.894, 21.73], [1.308, 6.645, 16.595], [7.658, 4.896, 21.718], [2.907, 3.058, 17.636], [4.9, 3.15, 23.499], [7.342, 10.14, 23.536], [6.194, 1.394, 23.122], [8.989, 10.232, 19.618], [3.53, 6.647, 22.023], [0.172, 4.869, 16.024], [8.776, 10.145, 22.002], [2.086, 3.143, 23.547], [8.988, 8.25, 17.825], [4.201, 4.972, 17.86], [1.703, 4.567, 18.635], [6.195, 4.895, 23.119], [10.144, 3.145, 23.478], [0.939, 4.893, 23.113], [3.976, 1.168, 17.727], [6.442, 8.257, 17.686], [1.03, 10.133, 19.904], [4.939, 1.402, 21.541], [4.94, 8.396, 21.539], [7.343, 6.645, 23.534], [2.085, 6.646, 23.54], [1.002, 9.256, 17.678], [7.659, 8.395, 21.715], [10.187, 1.399, 21.521], [6.261, 10.028, 19.504], [7.136, 4.495, 18.342], [10.187, 8.399, 21.523], [6.455, 2.884, 19.991], [1.804, 3.711, 16.146], [6.196, 8.393, 23.118], [5.447, 4.657, 19.54], [7.343, 3.146, 23.536], [0.938, 8.396, 23.11], [3.746, 6.718, 19.867], [3.528, 10.148, 22.022], [4.899, 10.148, 23.494], [3.548, 8.578, 17.882], [2.084, 10.146, 23.543], [7.712, 6.512, 17.969], [9.037, 6.636, 19.852], [5.144, 1.291, 19.458], [3.71, 10.187, 19.881], [10.146, 6.646, 23.477], [4.899, 6.647, 23.499], [9.295, 3.216, 19.869], [5.1, 8.345, 19.349], [9.095, 1.912, 17.86], [8.03, 4.266, 14.401], [6.267, 6.577, 19.469], [10.447, 5.136, 19.465], [8.776, 3.146, 22.003], [10.37, 1.311, 19.41], [2.411, 1.398, 21.728], [10.187, 4.894, 21.525], [9.554, 5.236, 17.67], [2.414, 8.399, 21.73], [4.937, 4.9, 21.54], [1.092, 6.892, 19.372], [10.143, 10.151, 23.476], [7.658, 1.395, 21.724], [5.076, 10.067, 15.739], [7.67, 9.856, 17.907], [6.257, 2.622, 12.904], [8.06, 0.174, 16.149], [9.392, 5.624, 14.776], [4.13, 6.945, 15.957], [4.463, 3.152, 16.131], [3.994, 8.739, 16.074], [6.585, 1.517, 17.93], [0.98, 8.339, 16.174], [1.574, 1.548, 18.369], [7.774, 2.888, 18.745], [3.804, 3.705, 12.226], [2.4, 9.235, 15.338], [5.115, 5.223, 15.855], [2.354, 10.285, 18.612], [0.278, 8.36, 14.592], [6.256, 1.313, 11.668], [5.558, 1.438, 16.125], [7.158, 2.656, 15.544], [9.568, 3.164, 15.405], [8.643, 1.833, 16.118], [6.963, 5.787, 16.163]]}, "structure_after_r2SCAN": {"cell_angstrom": [10.5, 10.5, 29.0], "elements": "O O O O O Si Si O O O O O O O Si O O Si O O O Si Si Si Si O O Si O O O Si O Si O O O O O O O Si O O O Si O Si O O Si Si O O Si O Si O O Si Si O O O Si O Si O O Si O Si Hf Hf Hf Hf Hf O O O O Hf O O Hf O Hf Hf Hf O O O O Hf O Hf O O O O O O O O O O O O O O O Hf Hf O Hf O Hf O O O Hf O Hf O O O O Hf O Hf O Hf Hf Hf O O O O O O O O O Hf O O O O O Al O Al O Al O O Zr Al O Al Zr O O Al O", "tags": "111011110011111000011110100010110000011011011000010000010010110001100001212121212122212122111222111222212211211212212212111122111111212212212211111111111111111111111", "positions_angstrom": [[2.473, 8.255, 13.091], [2.188, 7.528, 10.534], [2.401, 4.586, 10.111], [6.349, 4.383, 5.935], [6.857, 9.056, 9.324], [2.97, 7.259, 11.923], [2.316, 4.403, 11.702], [4.554, 7.358, 11.615], [3.03, 7.819, 6.287], [0.044, 4.913, 8.665], [0.169, 0.258, 10.154], [8.722, 3.957, 12.607], [7.404, 10.542, 11.446], [5.988, 5.225, 11.701], [1.243, 8.985, 13.832], [4.617, 9.996, 6.456], [5.6, 1.878, 5.941], [1.66, 4.864, 8.722], [2.139, 3.711, 7.689], [2.519, 5.813, 12.476], [7.132, 7.825, 11.614], [5.264, 4.037, 12.54], [2.464, 8.805, 9.573], [7.954, 4.515, 6.199], [5.994, 6.752, 11.128], [3.749, 8.804, 8.636], [10.024, 2.492, 7.621], [2.183, 3.877, 6.068], [6.077, 2.578, 10.345], [4.959, 3.397, 8.014], [0.696, 10.106, 12.837], [9.83, 3.276, 11.677], [3.728, 3.622, 5.638], [8.817, 10.15, 6.335], [9.662, 0.844, 5.604], [1.021, 2.878, 5.473], [1.15, 9.013, 8.634], [5.442, 4.684, 14.079], [6.258, 6.555, 9.534], [2.187, 6.271, 8.126], [0.79, 3.96, 11.999], [3.345, 0.923, 11.012], [5.723, 0.973, 8.414], [9.217, 8.758, 10.197], [2.779, 9.958, 10.631], [6.803, 7.678, 8.486], [1.872, 5.429, 5.66], [10.202, 9.527, 9.118], [5.679, 7.827, 7.317], [4.644, 0.766, 11.925], [5.149, 3.364, 6.387], [10.038, 2.383, 5.993], [9.385, 9.998, 7.836], [8.171, 4.303, 7.814], [5.798, 0.552, 6.832], [3.626, 1.83, 9.698], [9.48, 3.697, 8.563], [8.848, 3.365, 5.453], [9.95, 1.743, 12.168], [4.233, 8.568, 7.122], [7.683, 9.125, 10.733], [9.342, 3.258, 10.118], [7.244, 10.468, 6.452], [8.555, 5.945, 5.682], [9.135, 7.288, 6.402], [1.997, 1.538, 11.7], [5.092, 2.259, 9.138], [8.223, 7.359, 7.761], [0.26, 7.228, 6.58], [1.817, 6.752, 6.615], [8.934, 8.699, 5.6], [0.582, 0.714, 11.652], [0.183, 1.488, 23.188], [1.959, 6.495, 18.284], [2.777, 3.238, 22.103], [9.722, 8.642, 19.415], [8.025, 6.738, 22.08], [3.137, 3.2, 19.78], [1.661, 4.987, 21.808], [0.657, 6.734, 16.678], [6.906, 4.989, 21.795], [2.162, 3.206, 17.66], [4.148, 3.242, 23.577], [6.59, 10.232, 23.613], [5.442, 1.487, 23.199], [8.243, 10.331, 19.723], [2.778, 6.74, 22.1], [-0.538, 4.997, 16.108], [8.023, 10.238, 22.079], [1.334, 3.236, 23.624], [8.335, 8.361, 17.961], [3.466, 5.109, 17.871], [0.943, 4.647, 18.71], [5.442, 4.988, 23.197], [9.392, 3.238, 23.555], [0.187, 4.986, 23.19], [3.064, 1.206, 17.842], [5.788, 8.343, 17.835], [0.265, 10.323, 19.935], [4.187, 1.494, 21.618], [4.188, 8.488, 21.616], [6.591, 6.738, 23.611], [1.333, 6.738, 23.617], [0.513, 9.344, 17.733], [6.907, 8.488, 21.792], [9.434, 1.492, 21.598], [5.483, 10.138, 19.593], [6.376, 4.595, 18.434], [9.435, 8.492, 21.6], [5.667, 2.961, 20.062], [1.108, 3.845, 16.17], [5.444, 8.486, 23.195], [4.671, 4.769, 19.592], [6.59, 3.239, 23.613], [0.186, 8.489, 23.188], [3.022, 6.756, 19.999], [2.776, 10.241, 22.1], [4.146, 10.241, 23.572], [3.075, 8.269, 17.821], [1.332, 10.239, 23.621], [7.002, 6.622, 18.104], [8.309, 6.712, 19.96], [4.357, 1.368, 19.52], [2.914, 10.232, 19.911], [9.393, 6.739, 23.554], [4.147, 6.74, 23.576], [8.5, 3.332, 19.97], [4.394, 8.394, 19.418], [8.288, 2.041, 17.977], [7.638, 3.984, 14.203], [5.536, 6.659, 19.607], [9.696, 5.231, 19.546], [8.024, 3.239, 22.08], [9.556, 1.462, 19.503], [1.659, 1.49, 21.805], [9.435, 4.986, 21.602], [8.834, 5.35, 17.744], [1.662, 8.492, 21.807], [4.185, 4.993, 21.617], [0.35, 6.979, 19.494], [9.391, 10.244, 23.554], [6.906, 1.488, 21.802], [4.573, 10.105, 15.958], [6.969, 9.94, 18.022], [6.276, 2.768, 12.829], [7.593, 0.149, 16.311], [8.64, 5.559, 14.829], [3.672, 7.006, 15.568], [3.797, 3.213, 16.242], [3.556, 8.684, 16.072], [5.8, 1.602, 17.988], [0.536, 8.439, 16.185], [0.723, 1.792, 18.45], [6.977, 2.996, 18.83], [3.72, 3.654, 12.189], [1.984, 9.276, 15.37], [4.549, 5.313, 15.809], [1.586, 10.634, 18.664], [-0.048, 8.305, 14.539], [6.26, 1.377, 11.615], [4.883, 1.532, 16.167], [6.542, 2.534, 15.527], [8.997, 3.102, 15.502], [8.022, 1.825, 16.221], [6.21, 6.043, 16.383]]}, "run_times": ["melt and quench of 2 cells with the learned potential PET-MAD, 64 runs (165 atoms): 2,112 to 6,407 s each on 4 vCPUs (AMD EPYC, Intel Xeon).", "r²SCAN relaxation, 128 runs (165 atoms): 99 to 1,020 s each on 16 vCPUs (AMD EPYC, Intel Xeon).", "HSE06 single point, 3 runs (165 atoms): 383 to 416 s each on 16 vCPUs (AMD EPYC)."]}